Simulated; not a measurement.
{"formula": "LaMnZr2N4", "space_group": "Cmcm", "property": "plasma frequency and Fermi velocity", "method": {"name": "r²SCAN", "program": "The DFT code and BoltzTraP2 26.3.1", "known_error": "In our tests on 28 metals, its plasma frequencies missed the measured ones by 13% in the median and were mostly too high, most of all in the magnets Fe and FeSn, at 1.7 and 2.6 times the measured."}, "notes": ["BoltzTraP2 interpolated the bands from 276 irreducible k-points. The sums over the Fermi surface are at 300 K, without spin–orbit coupling. The plasma frequency is Drude's, unscreened. All electrons are taken to have one mean free path λ, which isn't calculated. Correlations that make electrons heavier are left out.", "These are the figures of the magnetic order that is given, and can change much with that order.", "The remaining notes are on the crystal's structure and ground state.", "r²SCAN can give a metal moments that are too large, or that the real one lacks, and can choose the wrong order."], "caution": "The crystal's structure or ground state is in some doubt; see the notes after the results.", "structure": {"cell": {"a": 3.311, "b": 11.245, "c": 11.273}, "sites": [["La", "4c", 0, 0.1017, 0.25], ["Mn", "4c", 0, 0.8349, 0.25], ["Zr", "8f", 0, 0.3693, 0.0465], ["N", "4a", 0, 0, 0], ["N", "4c", 0, 0.4325, 0.25], ["N", "8f", 0, 0.2675, 0.6116]], "relaxed_in": "r²SCAN", "starting_structure": "a calculated one from the Alexandria database"}, "values": {"plasma_frequency_eV": 2.12, "rms_fermi_velocity_1e5_m_per_s": 3.02, "resistivity_times_mean_free_path_1e-16_ohm_m2": 37.1, "lowest_plasma_frequency_eV": 1.46, "highest_plasma_frequency_eV": 3.0, "resistivity_times_mean_free_path_along_best_axis_1e-16_ohm_m2": 21.9, "resistivity_times_mean_free_path_along_worst_axis_1e-16_ohm_m2": 60.2}, "ground_state": {"method": "r²SCAN", "program": "dft", "energy_above_hull_meV_per_atom": 24, "magnetic_order": "antiferromagnetic"}, "notes_on_the_results": {"notes": ["The plasma frequency is 3.00 eV along a, 1.53 along b and 1.46 along c, with a root mean square of 2.12. On their own k-mesh, these sums have 0.25 states per eV and atom at the Fermi level.", "The resistivity times λ is 21.9 × 10⁻¹⁶ Ω m² along a, 53.7 along c and 60.2 along b, with a harmonic mean of 37.1.", "The remaining notes are on the crystal's structure and ground state.", "In its magnetic order, a distortion shifts atoms by up to 0.02 Å, which is averaged out in the structure that is given."]}, "run_times": {"this_property": ["r²SCAN single point with band energies, 3 runs (32 atoms, 320 k-points, spin-polarised): from 2.5 min (bands at 99 k-points) to 7.0 min (bands at 276 k-points) on 16 vCPUs, summing to 13 min.", "BoltzTraP2, band interpolation and Boltzmann transport, 2 runs (32 atoms, 12 bands): 3 s (99 irreducible k-points) and 4 s (276 irreducible k-points) on 4 vCPUs (AMD EPYC).", "Together these used 3.5 vCPU-hours."]}}